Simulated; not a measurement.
{"formula": "SnSe", "space_group": "Cmcm", "property": "point defect", "of": {"defect": "Sb on Sn's site"}, "method": {"name": "HSE06 supercell at one k-point, with the atoms held where r²SCAN+rVV10 left them after a search in PBEsol, and corrected for its size", "program": "VASP 6.6.1, with our DFT code for the band gap and the permittivities, and pydefect 0.10.1 for the correction", "known_error": "Twenty donors' levels were 0.13 eV from measured ones on average, but the eight deeper than 0.1 eV were 0.3 off and the worst 1.2."}, "notes": ["Charges from +1 to −1 were calculated, in a supercell of 48 atoms whose images lie 11.8 Å apart. There, at one mean-value k-point, away from Γ, VASP relaxed nine defect structures with PBEsol, and then, with r²SCAN+rVV10, the best at each charge that the defect held. A relaxation stops, often at its first step in the second functional, once it is predicted to gain under 4 meV more in the first or 8 meV in the second, and that gain is counted. One that runs out of steps may have up to 50 meV left. The size correction (after Kumagai and Oba) uses a static permittivity taken as 21 to over 200 by axis. In our DFT code's perturbation theory with r²SCAN a polar vibration is imaginary, at 68i cm⁻¹, so the crystal has no static permittivity of its own, and that vibration is taken as real and very soft.", "Only the nearest neighbours are listed, so longer bonds may be left out.", "A shallow level's depth isn't the hybrid's own, since the model takes its mass and permittivity from the study in r²SCAN.", "The remaining notes are on the crystal's structure and ground state.", "A real form can lie above another if it is made at high pressure or temperature. DFT can also misrank two forms, as r²SCAN puts rutile above anatase, and hcp Co above bcc."], "caution": "Some of these results are doubtful; see the notes after them.", "values": {"host_band_gap_eV": 0.48, "stable_charges": [1, 0], "transition_levels": [{"charges": "+1/0", "above_valence_band_eV": 0.48, "below_conduction_band_eV": 0.0, "kind": "shallow donor"}]}, "structure": {"cell": {"a": 4.249, "b": 11.787, "c": 4.224}, "sites": [["Sn", "4c", 0, 0.1252, 0.25], ["Se", "4c", 0, 0.3547, 0.25]], "relaxed_in": "r²SCAN+rVV10", "starting_structure": "a calculated one from the Materials Project"}, "ground_state": {"method": "r²SCAN+rVV10", "program": "our DFT code", "energy_above_hull_meV_per_atom": 20, "magnetic_order": "none"}, "notes_on_the_results": {"notes": ["By its imaginary polar vibration the perfect crystal would distort at 0 K, and these numbers are for the undistorted form.", "VASP then ran HSE06 on two of the defect's structures and on the perfect cell, with the atoms held. Those are the states that were stable in r²SCAN or might become so, and the hybrid hasn't tested any other charge. The valence-band top is the perfect cell's highest level, moved by r²SCAN's step from its k-point to the true top, and the gap of 0.5 eV is HSE06's by our DFT code. These values leave out spin–orbit coupling, which narrows the ground state's gap by 0.03 eV.", "As the Fermi level rises through the gap, the defect's charge goes from +1 to 0. (+1/0) is shallow: no deeper state of its electron was found, and a hydrogen-like model with a calculated band mass of 0.2 free-electron masses binds it by under 0.01 eV. No negative state was found to be stable in the gap.", "Counting from the valence-band top, the study from r²SCAN+rVV10's energies, in the same gap, has (+1/0) shallow, under 0.01 eV from the conduction-band bottom by a hydrogen-like model.", "At a charge of +1, it has 3 Se at 2.60 to 2.71 Å, where Sn had 5 Se at 2.70 to 3.01 Å (of which 2 Se are now 3.27 Å away).", "At a charge of −1 the extra electrons spread widely from each of the search's usual starting structures that settled in PBEsol, whose conduction band lies too low. So four distorted starting structures were relaxed again at a k-point where that band lies 0.37 eV higher. None gave a settled structure with those electrons localised in the gap. A DX centre isn't ruled out.", "The remaining notes are on the crystal's structure and ground state.", "The crystal lies 20 meV per atom above another structure of this formula, one from the Materials Project in space group Pnma.", "In r²SCAN+rVV10, a gap as narrow as this crystal's is often half the real one, or less."]}, "run_times": {"this_property": ["Our DFT code, r²SCAN single point, 2 runs (4 atoms): 4 s (120 k-points) and 7 s (420 k-points) on 4 vCPUs (AMD EPYC).", "Our DFT code, r²SCAN single point with band energies, 4 runs (4 atoms): from 5 s (192 k-points, bands at 4 k-points) to 12 s (216 k-points, bands at 203 k-points) on 4 vCPUs (AMD EPYC), summing to 30 s.", "Our DFT code, HSE06 single point with band energies (4 atoms, 189 k-points, bands at 10 k-points): 87 s on 16 vCPUs (AMD EPYC).", "Our DFT code, r²SCAN DFPT Γ-point phonons, permittivity and Born charges with their ground state (4 atoms, 420 k-points, 990-point k-mesh for the density and further k-points of its own for the field's response): 77 s on 16 vCPUs (AMD EPYC).", "pydefect, finite-size charge corrections, 9 runs: 2 to 4 s each on 4 vCPUs, summing to 28 s.", "Its runs, timed or not, include those on the perfect crystal, and the semilocal search for the defect's structures."]}}